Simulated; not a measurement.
{"formula": "Sn3Te2Se", "space_group": "P-3m1", "property": "surface energy and work function", "of": {"face": "(1 0 -1 2)", "termination": "Sn3Te2Se, with Sn3Te2Se at 3.10 Å beneath it as cut"}, "method": {"name": "r²SCAN+rVV10 on a slab", "program": "dft", "known_error": "In our r²SCAN tests, work functions were 0.2 eV too low on average and up to 0.7 (37 faces of 16 crystals), and five elements' mean surface energies within 21% of measurement; compounds' are untested."}, "notes": ["The surface stress is rough: in our test on one face of a metal, it went from 0.8 to 1.9 N/m with the mesh and the thickness.", "The cut breaks 6.9 Sn–Te (3.15 Å) and 3.5 Sn–Se (3.02 Å) bonds per nm², for the two new faces together.", "The slab is bare and stoichiometric. A learned potential (PET-OMat) chose its cut and starting positions, from which r²SCAN+rVV10 relaxed it. A reconstruction may have been missed, and no other thickness was tried.", "The values leave out spin–orbit coupling.", "The remaining notes are on the crystal's structure and ground state.", "The ground state's two gaps alone don't show whether spin–orbit coupling has inverted the bands."], "caution": "Some of these results are doubtful; see the notes after them.", "structure": {"cell": {"a": 4.398, "c": 10.709}, "sites": [["Sn", "1a", 0, 0, 0], ["Sn", "2d", "1/3", "2/3", 0.3481], ["Te", "2d", "1/3", "2/3", 0.826], ["Se", "1b", 0, 0, 0.5]], "relaxed_in": "r²SCAN+rVV10", "starting_structure": "a calculated one from the Materials Project", "slab": {"atoms": 30, "thickness_A": 15.5, "surface_cell": {"a": 4.4, "b": 13.14, "gamma": 90.0}}}, "values": {"surface_energy_J_per_m2": 0.33, "work_function_eV": null, "tensile_surface_stress_averaged_over_directions_N_per_m": -0.2, "outer_atoms_move_out_from_slab_middle_A": {"Sn": -0.13, "Te": -0.01, "Se": -0.17}}, "ground_state": {"method": "r²SCAN+rVV10", "program": "dft", "energy_above_hull_meV_per_atom": 19, "magnetic_order": "none"}, "notes_on_the_results": {"notes": ["The crystal has next to no gap, but the slab has one of 0.34 eV, and its Fermi level is taken at the middle of that. So its levels are unreliable, and aren't given as values.", "The atoms of so soft a crystal can stay where the learned potential left them, with forces under the limit, so the outer atoms' moves are unsure.", "The remaining notes are on the crystal's structure and ground state.", "The ground state's bands, in r²SCAN+rVV10, touch or overlap only slightly, and that functional can close a real gap."]}, "run_times": {"this_property": ["The learned potential PET-OMat, first guess at the structure, which DFT may not use (6 atoms): 7 s on 4 vCPUs (AMD EPYC).", "The learned potential PET-OMat, screening and relaxations of candidate slabs, 3 runs (at most 128 atoms): from 32 s (1 face) to 5.0 min (14 faces) on 16 vCPUs (AMD EPYC), summing to 6.2 min.", "r²SCAN+rVV10 relaxation in a fixed cell, 5 runs (cell with vacuum): from 15 s (12 atoms, 45 k-points, 6 steps) to 99 s (48 atoms, 20 k-points, 5 steps) on 16 vCPUs (Intel Xeon), summing to 4.7 min.", "r²SCAN+rVV10 single point, 8 runs: from 25 s (12 atoms, 104 k-points, cell with vacuum) to 1.9 min (48 atoms, 42 k-points, cell with vacuum) on 16 vCPUs (Intel Xeon), summing to 8.3 min.", "r²SCAN+rVV10 single point (6 atoms, 1,365 k-points): 53 s on 4 vCPUs (Intel Xeon 6975P-C).", "r²SCAN+rVV10 single point with band energies, 5 runs (cell with vacuum): from 20 s (12 atoms, 104 k-points, bands at 26 k-points) to 3.1 min (48 atoms, 42 k-points, bands at 14 k-points) on 16 vCPUs (Intel Xeon), summing to 6.7 min.", "Together these used 7.0 vCPU-hours.", "These runs were for 5 cuts of its faces together."]}}